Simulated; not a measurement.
{"formula": "Dy2Rh3Ge5", "space_group": "Ibam", "property": "relaxed structure and formation energy", "method": {"name": "r²SCAN", "program": "our DFT code", "known_error": "On compounds of trivalent lanthanides with 4f in the core in our tests, it missed measured volumes by 1.5% and five formation enthalpies by 0.1 eV per atom on average. Its competing phases and elements may have used any of our builds. Put on one zero, their energies agreed within 0.13 meV per atom in nine of ten, but about one magnetic run in fifty ended in another state."}, "notes": ["A learned potential took the relaxation's first steps, and DFT finished it. No distortion of lower symmetry was looked for, except any that an order of spins or orbitals brings, so the crystal may be unstable against one.", "The hull is built from a list of measured and predicted phases of these elements, in the same method. Most of those were relaxed by a learned potential and then loosely by DFT, which in a few left the potential's cell as it was.", "The states at the Fermi level are averaged over about 0.1 eV.", "A label such as Rh1 counts that element's sites, in the structure's order.", "The formation energy is relative to hcp Dy (taken without spin, though weak 5d moments would lower that metal by about 20 meV per atom in r²SCAN with 4f frozen), fcc Rh and diamond Ge.", "Dy is calculated as trivalent, with its 4f electrons held in the core, so their moment and levels are left out. Its PAW file is pslibrary's, regenerated with an added f projector that was set by agreement with VASP.", "Holding 4f in the core leaves false steps in formation energy from one lanthanide to the next. The energy above the hull mostly cancels these steps. A frozen 4f shell overstates the lanthanides' contraction."], "caution": "Some of these results are doubtful; see the notes after them.", "values": {"formation_energy_eV_per_atom": -0.842, "energy_above_hull_meV_per_atom": 0, "band_gap_eV": 0.0, "states_at_fermi_level_per_eV_per_atom": 0.45, "unenhanced_sommerfeld_coefficient_mJ_per_K2_per_mol_of_atoms": 1.06, "density_g_per_cm3": 9.39, "volume_Å3_per_atom": 17.63, "magnetic_order_without_4f_moments": "none", "dimensions_of_bonding": 3, "is_polar": false, "nearest_neighbours_Å": {"Rh–Ge": 2.37, "Dy–Ge": 2.96}, "neighbours": {"Dy": "10 Ge at 2.96 to 3.27 Å and 4 Rh (1 at 3.12, 2 at 3.20 and 1 at 3.37 Å)", "Rh1": "6 Ge (4 at 2.50 and 2 at 2.61 Å) and 2 Rh at 2.96 Å", "Rh2": "5 Ge (1 at 2.37, 2 at 2.45 and 2 at 2.49 Å) and 4 Dy (1 at 3.12, 2 at 3.20 and 1 at 3.37 Å)", "Ge1": "4 Rh at 2.49 Å, 2 Ge at 2.96 Å and 4 Dy at 3.16 Å", "Ge2": "3 Rh (2 at 2.45 and 1 at 2.61 Å), 4 Ge (2 at 2.65 and 2 at 2.96 Å) and 4 Dy (2 at 3.23 and 2 at 3.27 Å)", "Ge3": "3 Rh (1 at 2.37 and 2 at 2.50 Å), 2 Ge at 2.65 Å and 4 Dy (1 at 2.96, 2 at 3.18 and 1 at 3.24 Å)"}, "lowest_mixture_of_other_formulas": [{"formula": "DyRh2Ge2", "space_group": "I4/mmm", "share_of_atoms": 0.5, "formation_energy_eV_per_atom": -0.959, "structure_is_from": "the Materials Project"}, {"formula": "DyRhGe2", "space_group": "Immm", "share_of_atoms": 0.4, "formation_energy_eV_per_atom": -0.902, "structure_is_by_analogy": true}, {"formula": "Ge", "share_of_atoms": 0.1}], "energy_above_that_mixture_meV_per_atom": -1}, "structure": {"cell": {"a": 10.051, "b": 11.85, "c": 5.922}, "sites": [["Dy", "8j", 0.2284, 0.3654, 0], ["Rh", "4a", 0, 0, 0.25], ["Rh", "8j", 0.1069, 0.6423, 0], ["Ge", "4b", 0.5, 0, 0.25], ["Ge", "8g", 0, 0.2202, 0.25], ["Ge", "8j", 0.1635, 0.0977, 0]], "relaxed_in": "r²SCAN", "before_relaxation": {"source": "a calculated one from the Materials Project", "space_group": "C2/c", "cell": {"a": 11.404, "b": 12.012, "c": 5.873, "beta": 118.81}, "sites": [["Dy", "8f", 0.2297, 0.1367, 0.2318], ["Rh", "4e", 0, 0.5016, 0.25], ["Rh", "8f", 0.1015, 0.1423, 0.6186], ["Ge", "4e", 0, 0.0085, 0.25], ["Ge", "4e", 0, 0.2777, 0.25], ["Ge", "4e", 0, 0.7115, 0.25], ["Ge", "8f", 0.1667, 0.4035, 0.1668]]}}, "notes_on_the_results": {"notes": ["The crystal's relaxation began in space group C2/c with 20 atoms in the primitive cell, and ended within 0.03 Å of the higher symmetry of space group Ibam.", "Learned potentials relaxed some other structures of this formula and put them higher, and DFT didn't calculate them, so one may still be lower. The nearest is in space group Cmc2_1, and is estimated to lie about 45 meV per atom higher.", "The relaxed crystal is itself among the listed phases, one built by analogy with a form of Dy₂Ir₃Ge₅.", "No lower state came from starting with parallel or opposed spins. The relaxation ended with a net 0.07 μB in its cell of 20 atoms, which counts as only a trace, so the final run had no spin."]}, "run_times": {"relaxation_and_ground_state": ["The learned potential PET-OMat, first guess at the structure, which DFT may not use (20 atoms): 8 s on 4 vCPUs (Intel Xeon).", "Our DFT code, r²SCAN single point (20 atoms, 32 k-points, spin-polarised): 44 s on 4 vCPUs (AMD EPYC).", "Our DFT code, r²SCAN single point, 11 runs (light settings): from 9 s (20 atoms, 90 k-points) to 72 s (40 atoms, 48 k-points, spin-polarised) on 16 vCPUs, summing to 6.0 min.", "Our DFT code, r²SCAN relaxation, 3 runs (20 atoms): from 55 s (288 k-points, 6 steps) to 6.2 min (120 k-points, spin-polarised, 10 steps) on 16 vCPUs (AMD EPYC), summing to 10 min.", "Our DFT code, r²SCAN single point with band energies (20 atoms, 144 k-points, bands at 188 k-points): 44 s on 16 vCPUs (AMD EPYC).", "Together these used 4.6 vCPU-hours."]}}